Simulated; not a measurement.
{"formula": "Ca3MgNi8", "space_group": "R3m", "property": "Bader charges", "method": {"name": "r²SCAN, with Bader's analysis of the density", "program": "our DFT code", "known_error": "In our tests on over 100 crystals, our DFT code's and VASP's mean charges of an element differed by 0.01 e in the median, and by about 0.3 e at most, in perchlorates, where our DFT code's match a calculation with all the electrons."}, "notes": ["Sites are numbered by element in the order of the structure's list, and are given only where an element's atoms differ by 0.05 e or more.", "A Bader charge is not an oxidation state: in a salt it's usually smaller, and in an alloy it also counts how the atoms share the space.", "Our own script averages the atoms' charges, and gives any maximum of the density on a bond between two like atoms of a non-metal or metalloid to those atoms.", "Electrons between the atoms, as in an electride, count as an atom's unless the density has a maximum there."], "caution": "The crystal's structure or ground state is in some doubt; see the notes after the results.", "values": {"mean_charges_e": {"Ca": 1.25, "Mg": 1.54, "Ni": -0.66}, "charges_of_unlike_sites_e": {"Ni1": -0.68, "Ni2": -0.63, "Ni3": -0.68, "Ni4": -0.64}, "mean_basin_volumes_Å3": {"Ca": 12.2, "Mg": 6.3, "Ni": 16.4}}, "structure": {"cell": {"a": 4.967, "c": 24.404}, "sites": [["Ca", "3a", 0, 0, 0], ["Ca", "3a", 0, 0, 0.1265], ["Ca", "3a", 0, 0, 0.5037], ["Mg", "3a", 0, 0, 0.6269], ["Ni", "3a", 0, 0, 0.3135], ["Ni", "3a", 0, 0, 0.8142], ["Ni", "9b", 0.1656, 0.8344, 0.8996], ["Ni", "9b", 0.169, 0.831, 0.3952]], "relaxed_in": "r²SCAN", "starting_structure": "a calculated one from the Alexandria database"}, "ground_state": {"method": "r²SCAN", "program": "our DFT code", "energy_above_hull_meV_per_atom": 4, "magnetic_order": "ferromagnetic", "kind_of_order_is_decided_in_this_method": false}, "notes_on_the_results": {"notes": ["The remaining notes are on the crystal's structure and ground state.", "The magnetic order is undecided, since the lowest states are too close to rank with confidence. DFT often gives a metal weak moments that the real one lacks, so this one's may not be real."]}, "run_times": {"this_property": ["Our DFT code, r²SCAN single point with Bader charges (12 atoms, 500 k-points, spin-polarised): 39 s on 16 vCPUs (AMD EPYC)."]}}